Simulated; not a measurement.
{"formula": "Nd2O2S", "space_group": "P-3m1", "property": "elastic stiffness", "method": {"name": "r²SCAN, from the stresses under strains of about 1% with the atoms relaxed, at 0 K", "program": "our DFT code", "known_error": "In our tests of r²SCAN on semiconductors and insulators without moments, the bulk modulus was typically 6% from the measured one (167 crystals), and the shear modulus 4%, mostly too high (57)."}, "notes": ["The constants are the independent ones, in Voigt's notation, with x along a and y in the plane of a and b.", "The first three moduli are a polycrystal's, as Hill's means of Reuss's and Voigt's bounds, and they give the sound speeds and the Debye temperature. The hydrostatic bulk modulus is a single crystal's, in the limit of zero pressure. The minimum conductivity is Cahill's estimate of what vibrations alone would carry in the same solid fully disordered, at high temperature, and isn't the crystal's.", "An elastically stable crystal can still have unstable vibrations.", "With 4f held in the core, any softening from those electrons' order or their response to a strain is left out. In our tests on 19 such crystals of trivalent lanthanides, eight of them elements, the bulk modulus was typically 4% from the measured one.", "The remaining notes are on the crystal's structure and ground state.", "Nd is calculated as trivalent, with its 4f electrons held in the core, so their moment and levels are left out. Its PAW file is pslibrary's, regenerated with an added f projector that was set by agreement with VASP.", "The gap in r²SCAN is usually too narrow, but the 4f levels that are left out, above all Pr's and Tb's, can really lie inside a wide gap, and make the real one narrower still."], "values": {"bulk_modulus_GPa": 115, "shear_modulus_GPa": 60.1, "young_modulus_GPa": 154, "poisson_ratio": 0.28, "elastically_stable": true, "elastic_constants_GPa": {"C11": 192, "C12": 86.6, "C13": 74.9, "C33": 182, "C44": 70.6, "C14": -0.1}, "density_g_per_cm3": 6.27, "hydrostatic_bulk_modulus_GPa": 115, "bulk_modulus_bounds_GPa": [115, 115], "shear_modulus_bounds_GPa": [59.6, 60.7], "universal_anisotropy_index": 0.09, "bulk_over_shear_modulus": 1.92, "young_moduli_along_x_y_z_GPa": [142, 142, 142], "linear_compressibilities_along_x_y_z_per_TPa": [2.72, 2.72, 3.26], "longitudinal_sound_speed_km_per_s": 5.58, "transverse_sound_speed_km_per_s": 3.1, "mean_sound_speed_km_per_s": 3.45, "debye_temperature_K": 387, "minimum_lattice_thermal_conductivity_W_per_m_K": 0.93}, "measured": ["Measured: density 6.46 g/cm³ (293 K).", "Measured: density 6.22 g/cm³."], "structure": {"cell": {"a": 3.971, "c": 6.836}, "sites": [["Nd", "2d", "1/3", "2/3", 0.2808], ["O", "2d", "1/3", "2/3", 0.629], ["S", "1a", 0, 0, 0]], "relaxed_in": "r²SCAN", "starting_structure": "a measured one from the Crystallography Open Database"}, "ground_state": {"method": "r²SCAN", "program": "our DFT code", "energy_above_hull_meV_per_atom": 0, "magnetic_order_without_4f_moments": "none"}, "run_times": {"this_property": ["Our DFT code, r²SCAN relaxation in a fixed cell for the elastic constants, 4 runs (5 atoms, 243 k-points, 4 steps): 17 to 19 s each on 4 vCPUs (AMD EPYC), summing to 72 s."]}}